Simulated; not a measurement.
{"formula": "K2Ce2MgSe6", "space_group": "C2/m", "property": "electric field gradients and quadrupole couplings", "method": {"name": "r²SCAN+rVV10", "program": "dft", "known_error": "In our tests on 74 crystals, 83 quadrupole couplings of various elements lay typically 10% from the measured ones, and within 25% four times in five, though small ones can be far off."}, "notes": ["The gradients are for atoms at rest. Vzz is the tensor's principal value of largest size. A coupling is the size of eQVzz/h, for the isotope's tabulated quadrupole moment Q (Stone, IAEA, INDC(NDS)-0833, 2021). A site's number counts its element's sites in the structure's order.", "Spin–orbit coupling is left out, which can move the gradients at and beside Ce. In our tests it moved some heavy elements' by next to nothing, and Bi's in Bi₂Se₃ by over half.", "The remaining notes are on the crystal's structure and ground state.", "r²SCAN leaves the 4f electron of trivalent Ce at the Fermi level, which can make an insulator a metal. A partly filled 4f shell has several states in r²SCAN, and a calculation can end in one that is up to 0.1 eV per atom above the lowest.", "The gap in r²SCAN+rVV10 is typically 20 to 30% too narrow, by our tests."], "caution": "The crystal's structure or ground state is in some doubt; see the notes after the results.", "structure": {"cell": {"a": 7.156, "b": 12.372, "c": 8.01, "beta": 107.19}, "sites": [["K", "4g", 0, 0.1662, 0], ["Ce", "4h", 0, 0.3337, 0.5], ["Mg", "2c", 0, 0, 0.5], ["Se", "4i", 0.2589, 0, 0.3008], ["Se", "8j", 0.2318, 0.1652, 0.7015]], "relaxed_in": "r²SCAN+rVV10", "starting_structure": "a calculated one from the Alexandria database"}, "values": {"sites": {"K": {"Vzz_1e21_V_per_m2": -1.46, "asymmetry": 0.03, "isotope": "39K", "quadrupole_coupling_size_MHz": 2.14, "highest_NQR_line_MHz": 1.07}, "Ce": {"Vzz_1e21_V_per_m2": 5.85, "asymmetry": 0.04}, "Mg": {"Vzz_1e21_V_per_m2": -0.34, "asymmetry": 0.24, "Vzz_axis": "towards a neighbouring Se", "isotope": "25Mg", "quadrupole_coupling_size_MHz": 1.62, "highest_NQR_line_MHz": 0.482}, "Se1": {"Vzz_1e21_V_per_m2": 2.37, "asymmetry": 0.68}, "Se2": {"Vzz_1e21_V_per_m2": 2.52, "asymmetry": 0.7}}}, "ground_state": {"method": "r²SCAN+rVV10", "program": "dft", "energy_above_hull_meV_per_atom": 70, "magnetic_order": "none"}, "notes_on_the_results": {"notes": ["The remaining notes are on the crystal's structure and ground state.", "Its Ce comes out tetravalent, with no moment, which is doubtful in a compound without N, O, F or Cl: in our tests Ce was trivalent in all 30 such compounds that had a gap and a measured structure, though most of their formulas ask for that. So the real crystal, if it exists, may have moments on Ce, and then a narrower gap or none, whatever the method's usual error."]}, "run_times": {"this_property": ["r²SCAN+rVV10 single point with electric field gradients (11 atoms, 108 k-points): 29 s on 16 vCPUs (Intel Xeon)."]}}